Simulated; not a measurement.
{"formula": "Ru2NbGa", "space_group": "P4/mmm", "property": "Bader charges", "method": {"name": "r²SCAN, with Bader's analysis of the density", "program": "our DFT code", "known_error": "In our tests on over 100 crystals, our DFT code's and VASP's mean charges of an element differed by 0.01 e in the median, and by about 0.3 e at most, in perchlorates, where our DFT code's match a calculation with all the electrons."}, "notes": ["A Bader charge is not an oxidation state: in a salt it's usually smaller, and in an alloy it also counts how the atoms share the space.", "Our own script averages the atoms' charges, and gives any maximum of the density on a bond between two like atoms of a non-metal or metalloid to those atoms.", "Electrons between the atoms, as in an electride, count as an atom's unless the density has a maximum there."], "values": {"mean_charges_e": {"Ru": -0.86, "Nb": 1.31, "Ga": 0.4}, "mean_basin_volumes_Å3": {"Ru": 17.2, "Nb": 12.3, "Ga": 11.9}}, "structure": {"cell": {"a": 3.123, "c": 6.017}, "sites": [["Ru", "2g", 0, 0, 0.2554], ["Nb", "1c", 0.5, 0.5, 0], ["Ga", "1d", 0.5, 0.5, 0.5]], "relaxed_in": "r²SCAN", "starting_structure": "a calculated one from the Open Quantum Materials Database"}, "ground_state": {"method": "r²SCAN", "program": "our DFT code", "energy_above_hull_meV_per_atom": 108, "magnetic_order": "none"}, "notes_on_the_results": {"notes": ["The remaining notes are on the crystal's structure and ground state.", "The crystal lies 108 meV per atom above another structure of this formula, one from the Materials Project in space group Fm-3m."]}, "run_times": {"this_property": ["Our DFT code, r²SCAN single point with Bader charges (4 atoms, 3,584 k-points): 13 s on 4 vCPUs (AMD EPYC)."]}}